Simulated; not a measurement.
{"formula": "BaPdIn5", "space_group": "P4/mmm", "property": "optical response and colour of a metal", "method": {"name": "r²SCAN", "program": "dft", "known_error": "In our tests on 21 metals, its reflectance near 633 nm missed the measured one by 4 percentage points in the median, but by 19 to 28 in copper, TiN and AuAl₂, and in an earlier test by 38 in VN."}, "notes": ["The spectrum is that of independent particles, without local fields or spin–orbit coupling. The free electrons' damping isn't calculated, but taken as 0.1 eV. The transitions between bands are smeared by 0.1 eV, and their lifetimes, which would smooth peaks and dips, are left out.", "A reflectance is a flat surface's at normal incidence, and the colour is that of its mirror reflection in daylight. They and ε are means over polarisations. The film is free-standing and has that mean ε, and the sunlight is AM1.5G. The sphere is far smaller than the wavelength, and a value for a range is a mean over photon energy.", "The lowest plasmon is taken as the first energy at which ε₁ rises through zero with an ε₂ under 2, or under 5 if that zero is sharp. The strongest peak of energy loss can lie far higher. Over 8 eV ε₁ often grazes zero, so the plasmon can be many eV wide, and another zero could have counted. Its energy hasn't been tested against measurement."], "values": {"unscreened_plasma_energy_of_free_electrons_eV": 5.27, "least_unscreened_plasma_energy_over_polarisations_eV": 4.62, "polarisation_of_plasmon_and_onset": "across c", "lowest_plasmon_eV": 11.25, "interband_onset_eV": null, "reflectance_percent": {"450 nm": 66, "550 nm": 70, "633 nm": 74, "650 nm": 74}, "permittivity_at_633_nm": {"ε1": -17, "ε2": 18}, "interband_ε2": {"0.5 eV": 51, "0.75 eV": 49, "1 eV": 53, "1.25 eV": 47, "1.5 eV": 36, "2 eV": 17, "3 eV": 8.0, "5 eV": 4.2}, "plasmonic_quality_−ε1/ε2_at_633_nm": 0.91, "colour_CIELAB": {"L*": 87, "a*": 2, "b*": 4, "C*": 4}, "sunlight_absorbed_by_an_opaque_piece_percent": 28, "daylight_through_a_10_nm_film_percent": 24, "width_of_hyperbolic_range_eV": 0.0, "absorption_of_a_small_sphere_in_water_um2_per_um3": {"400 to 700 nm": 17, "700 to 1350 nm": 3.0}, "mean_interband_ε2_from_800_to_2500_nm": 48}, "structure": {"cell": {"a": 4.853, "c": 7.897}, "sites": [["Ba", "1a", 0, 0, 0], ["Pd", "1b", 0, 0, 0.5], ["In", "1c", 0.5, 0.5, 0], ["In", "4i", 0, 0.5, 0.3114]], "relaxed_in": "r²SCAN", "starting_structure": "a calculated one from the Alexandria database"}, "ground_state": {"method": "r²SCAN", "program": "dft", "energy_above_hull_meV_per_atom": 116, "magnetic_order": "none"}, "notes_on_the_results": {"notes": ["The free electrons' plasma energy is 5.27 eV (5.6 across c and 4.6 along c). The plasmon is given for light polarised across c, where the crystal conducts best. With the transitions between bands, the lowest plasmon lies at 11.25 eV, where that polarisation's ε₁ rises through zero and ε₂, with the free electrons' part, is 0.46.", "Up to 8 eV, the mean ε₂ of the transitions between bands has a local peak of 53 at 1.0 eV. For light polarised across c, the ε₂ of the transitions between bands is already over 1 at 0.3 eV, the lowest energy that is looked at, so no onset is given. A clear window, in which it stays under 1 just above the plasmon, is looked for only where the plasmon lies under 5 eV.", "At 633 nm, depending on the polarisation, it reflects 77% across c and 69% along c, a contrast of 8 points.", "The absorption of a small sphere of it in water has no strong, clear peak between 0.5 and 5 eV, but rises to 114 μm² per μm³ by 5 eV. The sphere's plasmon needs ε₁ near −3.5 and a small ε₂.", "From 0.76 eV to 1.04 eV, ε₁ is negative for one polarisation and positive for another. But to count as hyperbolic it has to be larger in size than ε₂ in both, and no such range is 0.05 eV wide. Within that stretch it comes nearest at 0.88 eV, where ε is −17 + 56i across c and 7.0 + 59i along c."]}, "run_times": {"this_property": ["r²SCAN single point with independent-particle optics (7 atoms, 384 k-points, 192-point k-mesh for the optics, 111 bands, k·p interpolation between the k-points): 60 s on 4 vCPUs (AMD EPYC)."]}}